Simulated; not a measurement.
{"series": "Wet etching by peracetic acid, as an oxidant, with 3 further water molecules: M(OH) with three M′H₃ groups, one of which leaves", "what_changes": "the elements M and M′", "about": "These values are gathered from the members' own records, and the series may have further members that aren't given here. A pair of members is compared in the methods that have both. The methods disagree on it if two put it in opposite orders, each by more than any stated margin, and it's otherwise too close to tell if one is within that margin. Signs are counted likewise. A percentage is null where the mean size is within the margin. Agreement between methods doesn't show that they're right.", "quantities": [{"quantity": "the free-energy barrier at 25 °C, in kJ/mol, as the largest rise from the separate reactants, their complex or an intermediate", "methods_and_checks": ["Each cluster is a free molecule, whose name gives the bond that breaks after a dash, or as atoms 1 and 2 of its SMILES, and one step's rate isn't a film's etch rate. The functionals' values are def2-TZVPD single points by PySCF 2.15.1, in SMD water unless another continuum is named, on B3LYP-D4's structures, which a learned potential proposed, and with B3LYP-D4's vibrations. Any CCSD(T) is Psi4 1.11's DLPNO, with MP2's correction to the basis limit and ωB97M-V's solvation. The separate reactants are the cluster alone, and the etchant with its waters, each at 1 mol/L but for water, which is pure. Every method's barrier is along the path whose top is the lowest found by ωB97M-V, though it may start from a minimum beside that path, and every method's highest free energy is on that same path, which needn't be the lowest by the other methods. These calculations missed their check against measurements. ωB97M-V's barriers are 13 kJ/mol (17%) off on average for molecules in water, and order 49 of 53 clearly different pairs rightly, but its differences are about as far off as the measured ones are large. Against films' etch rates it's 27 kJ/mol (30%) off for Si, Ge and their compounds, and 44 (54%) too low for metals' oxides. It orders only 24 of 35 clear pairs of films rightly, and wrongly makes nitride faster than silica in dilute HF, and Ge slower than Si in H₂O₂.", "In our oxidations by peroxides, ωB97M-V is on average 14 kJ/mol (about 12% of the barrier) above CCSD(T) at 100 highest saddles whose O–O is over 1.7 Å, by up to 49, but on average level with it at 292 shorter ones. So a barrier with a long O–O is probably too high, and its choice between two mechanisms with unlike O–O lengths is unreliable.", "The products' complex is the lowest oxidised form that was found, which may lie further steps beyond the last saddle."], "members": [{"member": "Si(SiH₃)₂(OH)–SiH₃", "note": "Oxidation in several steps.", "ωB97M-V": 87.3, "PBE0-D3(BJ)": 85.9, "LC-ωPBE-D3(BJ)": 104.7, "CCSD(T)": 98.8, "ωB97M-V in C-PCM": 94.8}, {"member": "Si(GeH₃)₂(OH)–GeH₃", "note": "Oxidation in several steps.", "ωB97M-V": 87.9, "PBE0-D3(BJ)": 78.7, "LC-ωPBE-D3(BJ)": 106.9, "ωB97M-V in C-PCM": 93.1}, {"member": "Ge(SiH₃)₂(OH)–SiH₃", "note": "Oxidation in several steps. Its record lists a doubt.", "ωB97M-V": 72.3, "PBE0-D3(BJ)": 69.4, "r²SCAN-D4": 66.7, "LC-ωPBE-D3(BJ)": 88.9, "ωB97M-V in C-PCM": 79.9}, {"member": "Ge(GeH₃)₂(OH)–GeH₃", "note": "Oxidation in one step. Its record lists a doubt.", "ωB97M-V": 119.4, "PBE0-D3(BJ)": 107.1, "r²SCAN-D4": 79.6, "LC-ωPBE-D3(BJ)": 140.2, "ωB97M-V in C-PCM": 123.7}]}, {"quantity": "the path's highest free energy above the separate reactants at 25 °C, in kJ/mol", "methods_and_checks": ["Each cluster is a free molecule, whose name gives the bond that breaks after a dash, or as atoms 1 and 2 of its SMILES, and one step's rate isn't a film's etch rate. The functionals' values are def2-TZVPD single points by PySCF 2.15.1, in SMD water unless another continuum is named, on B3LYP-D4's structures, which a learned potential proposed, and with B3LYP-D4's vibrations. Any CCSD(T) is Psi4 1.11's DLPNO, with MP2's correction to the basis limit and ωB97M-V's solvation. The separate reactants are the cluster alone, and the etchant with its waters, each at 1 mol/L but for water, which is pure. Every method's barrier is along the path whose top is the lowest found by ωB97M-V, though it may start from a minimum beside that path, and every method's highest free energy is on that same path, which needn't be the lowest by the other methods. These calculations missed their check against measurements. ωB97M-V's barriers are 13 kJ/mol (17%) off on average for molecules in water, and order 49 of 53 clearly different pairs rightly, but its differences are about as far off as the measured ones are large. Against films' etch rates it's 27 kJ/mol (30%) off for Si, Ge and their compounds, and 44 (54%) too low for metals' oxides. It orders only 24 of 35 clear pairs of films rightly, and wrongly makes nitride faster than silica in dilute HF, and Ge slower than Si in H₂O₂.", "In our oxidations by peroxides, ωB97M-V is on average 14 kJ/mol (about 12% of the barrier) above CCSD(T) at 100 highest saddles whose O–O is over 1.7 Å, by up to 49, but on average level with it at 292 shorter ones. So a barrier with a long O–O is probably too high, and its choice between two mechanisms with unlike O–O lengths is unreliable.", "The products' complex is the lowest oxidised form that was found, which may lie further steps beyond the last saddle."], "members": [{"member": "Si(SiH₃)₂(OH)–SiH₃", "ωB97M-V": 87.3, "PBE0-D3(BJ)": 85.9, "LC-ωPBE-D3(BJ)": 104.7, "CCSD(T)": 98.8, "ωB97M-V in C-PCM": 94.8}, {"member": "Si(GeH₃)₂(OH)–GeH₃", "ωB97M-V": 87.9, "PBE0-D3(BJ)": 78.7, "LC-ωPBE-D3(BJ)": 106.9, "ωB97M-V in C-PCM": 93.1}, {"member": "Ge(SiH₃)₂(OH)–SiH₃", "ωB97M-V": 72.3, "PBE0-D3(BJ)": 69.4, "r²SCAN-D4": 66.7, "LC-ωPBE-D3(BJ)": 88.9, "ωB97M-V in C-PCM": 79.9}, {"member": "Ge(GeH₃)₂(OH)–GeH₃", "ωB97M-V": 119.4, "PBE0-D3(BJ)": 107.1, "r²SCAN-D4": 79.6, "LC-ωPBE-D3(BJ)": 140.2, "ωB97M-V in C-PCM": 123.7}]}, {"quantity": "the free energy of the whole reaction with the neutral reagent, between separate molecules with no explicit water at 25 °C, in kJ/mol", "methods_and_checks": ["Each cluster is a free molecule, whose name gives the bond that breaks after a dash, or as atoms 1 and 2 of its SMILES, and one step's rate isn't a film's etch rate. The functionals' values are def2-TZVPD single points by PySCF 2.15.1, in SMD water unless another continuum is named, on B3LYP-D4's structures, which a learned potential proposed, and with B3LYP-D4's vibrations. Any CCSD(T) is Psi4 1.11's DLPNO, with MP2's correction to the basis limit and ωB97M-V's solvation. The separate reactants are the cluster alone, and the etchant with its waters, each at 1 mol/L but for water, which is pure.", "Against eight measured equilibria, ωB97M-V's net reactions are 28 kJ/mol (109%) too favourable for the four in which HF replaces a borate's OH, and 6 (47%) off on average for the rest."], "members": [{"member": "Si(SiH₃)₂(OH)–SiH₃", "ωB97M-V": -520.6, "PBE0-D3(BJ)": -490.3, "r²SCAN-D4": -497.4, "LC-ωPBE-D3(BJ)": -510.2, "CCSD(T)": -526.4, "ωB97M-V in C-PCM": -520.9}, {"member": "Si(GeH₃)₂(OH)–GeH₃", "ωB97M-V": -449.5, "PBE0-D3(BJ)": -424.2, "r²SCAN-D4": -428.7, "LC-ωPBE-D3(BJ)": -443.6, "CCSD(T)": -452.2, "ωB97M-V in C-PCM": -445.1}, {"member": "Ge(SiH₃)₂(OH)–SiH₃", "ωB97M-V": -444.1, "PBE0-D3(BJ)": -418.7, "r²SCAN-D4": -424.5, "LC-ωPBE-D3(BJ)": -437.4, "CCSD(T)": -447.5, "ωB97M-V in C-PCM": -442.3}, {"member": "Ge(GeH₃)₂(OH)–GeH₃", "ωB97M-V": -367.2, "PBE0-D3(BJ)": -347.2, "r²SCAN-D4": -351.0, "LC-ωPBE-D3(BJ)": -365.9, "CCSD(T)": -369.4, "ωB97M-V in C-PCM": -359.8}], "agreement": {"margin": 4.0, "all methods": {"on_each_member's_sign": {"agree": 4, "disagree": 0}, "on_each_pair's_order": {"agree": 5, "disagree": 0, "too_close_to_tell": 1}}, "PBE0-D3(BJ) against ωB97M-V": {"on_each_member's_sign": {"agree": 4, "disagree": 0}, "on_each_pair's_order": {"agree": 6, "disagree": 0}, "mean_difference": 25.3, "mean_absolute_difference_as_percent_of_the_mean_size": 5.7, "mean_absolute_difference_in_changes_between_members_as_percent_of_their_mean_size": 6.7}, "r²SCAN-D4 against ωB97M-V": {"on_each_member's_sign": {"agree": 4, "disagree": 0}, "on_each_pair's_order": {"agree": 6, "disagree": 0}, "mean_difference": 20.0, "mean_absolute_difference_as_percent_of_the_mean_size": 4.5, "mean_absolute_difference_in_changes_between_members_as_percent_of_their_mean_size": 4.8}, "LC-ωPBE-D3(BJ) against ωB97M-V": {"on_each_member's_sign": {"agree": 4, "disagree": 0}, "on_each_pair's_order": {"agree": 6, "disagree": 0}, "mean_difference": 6.08, "mean_absolute_difference_as_percent_of_the_mean_size": 1.4, "mean_absolute_difference_in_changes_between_members_as_percent_of_their_mean_size": 6.0}, "CCSD(T) against ωB97M-V": {"on_each_member's_sign": {"agree": 4, "disagree": 0}, "on_each_pair's_order": {"agree": 6, "disagree": 0}, "mean_difference": -3.52, "mean_absolute_difference_as_percent_of_the_mean_size": 0.8, "mean_absolute_difference_in_changes_between_members_as_percent_of_their_mean_size": 2.5}, "ωB97M-V in C-PCM against ωB97M-V": {"on_each_member's_sign": {"agree": 4, "disagree": 0}, "on_each_pair's_order": {"agree": 5, "disagree": 0, "too_close_to_tell": 1}, "mean_difference": 3.33, "mean_absolute_difference_as_percent_of_the_mean_size": 0.8, "mean_absolute_difference_in_changes_between_members_as_percent_of_their_mean_size": 5.5}}}]}